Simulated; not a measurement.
{"formula": "CsAgBaCl4", "space_group": "P2_1/m", "property": "effective masses", "method": {"name": "r²SCAN+rVV10 without spin–orbit coupling or phonons, as the bare bands' conductivity masses, averaged over each edge's carriers at 300 K", "program": "The DFT code and BoltzTraP2 26.3.1", "known_error": "In our tests against HSE06 with spin–orbit coupling, r²SCAN's mean masses were 8% off for the electrons of 12 semiconductors and 13% off for the holes of nine, which were mostly too light."}, "notes": ["A carrier's mass is the harmonic mean over directions.", "The distance to the next band is the least at one k-point, among the states within 0.1 eV of the edge.", "Coordinates of k are in the reciprocal axes of the conventional cell.", "The remaining notes are on the crystal's structure and ground state.", "r²SCAN+rVV10 puts Cu's and Ag's filled d levels too high, so such a compound's gap is typically 1 to 2 eV too narrow, and can close."], "structure": {"cell": {"a": 7.157, "b": 6.921, "c": 9.454, "beta": 109.96}, "sites": [["Cs", "2e", 0.2588, 0.25, 0.4411], ["Ag", "2e", 0.7314, 0.25, 0.8031], ["Ba", "2e", 0.2605, 0.25, 0.9436], ["Cl", "2e", 0.9225, 0.25, 0.63], ["Cl", "2e", 0.9306, 0.25, 0.0863], ["Cl", "4f", 0.4697, 0.5126, 0.7802]], "relaxed_in": "r²SCAN+rVV10", "starting_structure": "a calculated one from the Alexandria database"}, "values": {"electron_mass_mₑ": 0.49, "electron_masses_by_direction_mₑ": {"at 7° from the normal to the bc plane": 0.52, "across that direction": 0.48}, "electron_density_of_states_mass_mₑ": 0.48, "effective_density_of_conduction_states_at_300_K_per_cm3": 8.4e+18, "conduction_bottom_at": "Γ", "distance_to_the_next_conduction_band_eV": 1.15, "hole_mass_mₑ": 2.2, "hole_masses_by_direction_mₑ": {"along b": 0.78, "normal to the bc plane": 16, "along c": 38}, "hole_density_of_states_mass_mₑ": 5.3, "effective_density_of_valence_states_at_300_K_per_cm3": 3.1e+20, "valence_top_at": "zone-boundary point k = (0.5, 0, 0)", "distance_to_the_next_valence_band_eV": 0.0}, "ground_state": {"method": "r²SCAN+rVV10", "program": "dft", "energy_above_hull_meV_per_atom": 54, "magnetic_order": "none"}, "run_times": {"this_property": ["r²SCAN+rVV10 single point with band energies, 5 runs (14 atoms, 24 k-points): from 9 s (bands at 39 k-points) to 29 s (bands at 251 k-points) on 16 vCPUs (Intel Xeon), summing to 1.7 min.", "r²SCAN+rVV10 single point with band energies (14 atoms, 24 k-points, bands at 1 k-point): 16 s on 4 vCPUs (Intel Xeon).", "BoltzTraP2, band interpolation and Boltzmann transport (14 atoms, 5 bands, 503 irreducible k-points): 4 s on 4 vCPUs (Intel Xeon).", "Together these used 29 vCPU-minutes."]}}